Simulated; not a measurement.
{"formula": "Rb2TbYO4", "space_group": "P-3m1", "property": "relaxed structure and formation energy", "method": {"name": "r²SCAN", "program": "our DFT code", "known_error": "On compounds of trivalent lanthanides with 4f in the core in our tests, it missed measured volumes by 1.5% and five formation enthalpies by 0.1 eV per atom on average. Its competing phases and elements may have used any of our builds. Put on one zero, their energies agreed within 0.13 meV per atom in nine of ten, but about one magnetic run in fifty ended in another state."}, "notes": ["A learned potential took the relaxation's first steps, and DFT finished it. No distortion of lower symmetry was looked for, except any that an order of spins or orbitals brings, so the crystal may be unstable against one.", "The hull is built from a list of measured and predicted phases of these elements, in the same method. Most of those were relaxed by a learned potential and then loosely by DFT, which in a few left the potential's cell as it was.", "A label such as O1 counts that element's sites, in the structure's order.", "Our list of phases has no other structure of this formula, so none was compared.", "Tb is calculated as trivalent, with its 4f electrons held in the core, so their moment and levels are left out. Its PAW file is pslibrary's, regenerated with an added f projector that was set by agreement with VASP.", "Holding 4f in the core leaves false steps in formation energy from one lanthanide to the next. In our tests against measurement, and relative to La₂O₃, the sesquioxides in plain r²SCAN are bound too weakly by 0.4 eV for each Pr, 0.25 for Nd and 0.1 for Sm, and too strongly by up to 0.1 for Tb to Er and 0.2 for Tm. Gd's and Lu's, with 4f in the valence, are 0.15 and 0.2 too weak on that scale. The steps are smaller in alloys. The energy above the hull mostly cancels these steps. A frozen 4f shell overstates the lanthanides' contraction. In our r²SCAN tests against measured cells, insulators' volumes were typically 2% too large with Pr or Nd and 1 to 2% too small with Dy to Tm, against 0.5% too large with Y, La or Lu. Tb's filled 4f level can really lie above the anions' bands, and narrow the gap greatly. Tb₂O₃'s measured optical gap is 3.8 eV (quoted by Gillen et al., arXiv:1208.0503), while in our test HSE06 gave 5.1 with Tb's 4f shell frozen.", "The gap in r²SCAN is usually too narrow, unless a real 4f level lies inside it."], "structure": {"cell": {"a": 3.489, "c": 13.017}, "sites": [["Rb", "2d", "1/3", "2/3", 0.2505], ["Tb", "1a", 0, 0, 0], ["Y", "1b", 0, 0, 0.5], ["O", "2d", "1/3", "2/3", 0.5877], ["O", "2d", "1/3", "2/3", 0.9112]], "relaxed_in": "r²SCAN", "before_relaxation": {"source": "a calculated one from the Open Quantum Materials Database", "space_group": "P-3m1", "cell": {"a": 3.483, "c": 12.921}, "sites": [["Rb", "2d", "1/3", "2/3", 0.2502], ["Tb", "1a", 0, 0, 0], ["Y", "1b", 0, 0, 0.5], ["O", "2d", "1/3", "2/3", 0.5899], ["O", "2d", "1/3", "2/3", 0.9097]]}}, "values": {"formation_energy_eV_per_atom": -2.954, "energy_above_hull_meV_per_atom": 0, "band_gap_eV": 4.32, "gap_is_direct": false, "least_direct_gap_eV": 4.5, "density_g_per_cm3": 5.84, "volume_Å3_per_atom": 17.16, "magnetic_order_without_4f_moments": "none", "dimensions_of_bonding": 3, "is_polar": false, "nearest_neighbours_Å": {"Tb–O": 2.32, "Y–O": 2.32, "Rb–O": 2.91}, "neighbours": {"Rb": "6 O at 2.91 Å [RbO₆ trigonal prism]", "Tb": "6 O at 2.32 Å [TbO₆ octahedron, angles 83 to 97°]", "Y": "6 O at 2.32 Å [YO₆ octahedron, angles 82 to 98°]", "O1": "3 Y at 2.32 Å and 3 Rb at 2.91 Å", "O2": "3 Tb at 2.32 Å and 3 Rb at 2.91 Å"}, "shortest_distances_of_other_pairs_Å": {"Rb–Rb": 3.49, "Tb–Tb": 3.49, "Y–Y": 3.49, "Rb–Y": 3.82, "Rb–Tb": 3.83}, "lowest_mixture_of_other_formulas": [{"formula": "RbTbO2", "space_group": "R-3m", "share_of_atoms": 0.5, "formation_energy_eV_per_atom": -2.951, "structure_is_by_analogy": true}, {"formula": "RbYO2", "space_group": "R-3m", "share_of_atoms": 0.5, "formation_energy_eV_per_atom": -2.955, "structure_is_from": "the Materials Project"}], "energy_above_that_mixture_meV_per_atom": -1}, "notes_on_the_results": {"notes": ["Through its 6 O, Tb shares edges with 6 Tb. Through its 6 O, Y shares edges with 6 Y. That count leaves out Rb.", "The formation energy is relative to bcc Rb, hcp Tb (taken without spin, though weak 5d moments would lower that metal by about 20 meV per atom in r²SCAN with 4f frozen), hcp Y (ferromagnetic in r²SCAN, unlike the real metal; the moments lower that metal by about 40 meV per Y atom) and O₂ molecules.", "No moments survive from a start with parallel spins.", "The band gap is indirect, from Γ to M. The least direct gap lies at M."]}, "run_times": {"relaxation_and_ground_state": ["The learned potential PET-OMat, first guess at the structure, which DFT may not use (8 atoms): 7 s on 4 vCPUs (Intel Xeon).", "Our DFT code, r²SCAN single point, 2 runs (8 atoms): 9 s (324 k-points) and 10 s (98 k-points, spin-polarised) on 4 vCPUs (Intel Xeon).", "Our DFT code, r²SCAN relaxation (8 atoms, 98 k-points, 5 steps): 13 s on 4 vCPUs (Intel Xeon).", "Our DFT code, r²SCAN single point with band energies, 2 runs (8 atoms, 98 k-points): 8 s (bands at 11 k-points) and 11 s (bands at 69 k-points) on 4 vCPUs (Intel Xeon).", "Together these used 3.9 vCPU-minutes."]}}